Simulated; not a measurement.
{"formula": "RbH2PO4", "space_group": "I-42d", "property": "the elastic constants, and the bulk, shear and Young's moduli", "method": {"name": "small strains, starting from the crystal as relaxed in BEEF-vdW", "program": "VASP 6.6.1", "run_in": "BEEF-vdW", "as_run": ["VASP strained the relaxed crystal, in BEEF-vdW."], "in_general": "The cell is strained slightly along each independent direction, its atoms are relaxed, and the elastic constants are read from the stresses, in the ground state's own method and magnetic order. The moduli are Hill's means for a dense polycrystal at 0 K. They say how a perfect crystal gives at first, and nothing of when it yields or breaks. Our DFT code, VASP or ABINIT gives the forces and stresses, and our own scripts fit the constants to them. Outside our DFT code they also relax the atoms, and they correct VASP's stress for its cutoff.", "caveats": ["In the real crystal, the H of each of the shortest hydrogen bonds lies in one of two places at random. Here it lies midway between them."]}, "notes": ["VASP strained the relaxed crystal, in BEEF-vdW."], "caution": "Some of these results are doubtful; see the notes after them.", "values": {"bulk_modulus_in_GPa": null, "shear_modulus_in_GPa": null, "Young's_modulus_in_GPa": null}, "structure": {"cell": {"a": 7.686, "c": 7.479}, "sites": [["Rb", "4a", 0, 0, 0], ["H", "8d", 0.3684, 0.25, 0.125], ["P", "4b", 0, 0, 0.5], ["O", "16e", 0.0931, 0.6376, 0.8687]], "relaxed_in": "BEEF-vdW", "starting_structure": "a calculated one from the Materials Project"}, "notes_on_the_results": {"notes": ["Stiffness: a strain of about 1% moves atoms by up to 0.31 Å, and that cell ends about 23 meV per atom below the relaxed crystal. So the crystal is unstable, or only a small barrier keeps it from a lower structure, and there are no reliable elastic constants. Atoms of the site H move furthest, one of them roughly along b, under the strain ε₃ = +1%, ε₆ = −1.5% (x along a and y in the plane of a and b).", "A linear fit to the stresses all the same gives, in GPa, C₁₁ = 66.1, C₁₂ = −7.6, C₁₃ = 16.5, C₃₃ = 46.2, C₄₄ = 8.5, C₆₆ = 0.0 (atoms relaxed under strains of about 1%, x along a and y in the plane of a and b). Hill's mean of those gives a bulk modulus of 25.4 GPa and a shear modulus of 6.8 GPa. These numbers may be far off, and don't count as results.", "That fit includes the lower structure's stress, so its numbers aren't this crystal's."]}, "run_times": {"this_calculation": ["The learned potential PET-OMat, finite-difference Hessian to precondition DFT's relaxation, 4 runs (16 atoms): 9 to 10 s each on 4 vCPUs (Intel Xeon), summing to 39 s.", "VASP, BEEF-vdW relaxation in a fixed cell for the elastic constants, 4 runs (16 atoms, 5×5×5 k-mesh): from 6.6 min (11 steps) to 18 min (18 steps) on 32 vCPUs, summing to 47 min.", "Together these used 25 vCPU-hours."]}}